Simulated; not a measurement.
{"formula": "La3Zn3Ga2", "space_group": "Cmcm", "property": "relaxed structure and formation energy", "method": {"name": "r²SCAN", "program": "dft", "known_error": "On alloys and other crystals with few anions or none in our tests, it missed measured formation enthalpies by 0.05 eV per atom and volumes by 1.5% on average. Its competing phases and elements may have used any of our builds. Put on one zero, their energies agreed within 0.13 meV per atom in nine of ten, but about one magnetic run in fifty ended in another state."}, "notes": ["A learned potential took the relaxation's first steps, and DFT finished it. No distortion of lower symmetry was looked for, except any that an order of spins or orbitals brings, so the crystal may be unstable against one.", "The hull is built from a list of measured and predicted phases of these elements, in the same method. Most of those were relaxed by a learned potential and then loosely by DFT, which in a few left the potential's cell as it was.", "The states at the Fermi level are averaged over about 0.1 eV.", "A label such as La1 counts that element's sites, in the structure's order.", "The formation energy is relative to double hcp La, hcp Zn and α-Ga.", "Our list of phases has no other structure of this formula, so none was compared."], "values": {"formation_energy_eV_per_atom": -0.532, "energy_above_hull_meV_per_atom": 26, "cohesive_energy_eV_per_atom": 3.27, "band_gap_eV": 0.0, "states_at_fermi_level_per_eV_per_atom": 0.6, "unenhanced_sommerfeld_coefficient_mJ_per_K2_per_mol_of_atoms": 1.41, "density_g_per_cm3": 6.58, "volume_Å3_per_atom": 23.72, "magnetic_order": "none", "dimensions_of_bonding": 3, "is_polar": false, "nearest_neighbours_Å": {"Zn–Ga": 2.61, "La–Zn": 3.11}, "neighbours": {"La1": "5 Zn (1 at 3.19, 2 at 3.21 and 2 at 3.28 Å), 4 Ga at 3.36 Å and 6 La (2 at 3.84 and 4 at 3.95 Å)", "La2": "7 Zn at 3.11 to 3.47 Å, 4 Ga (2 at 3.16, 1 at 3.26 and 1 at 3.27 Å) and 4 La (1 at 3.84, 1 at 3.87 and 2 at 3.95 Å)", "Zn1": "2 Ga at 2.61 Å (121° apart) and 7 La (1 at 3.19, 2 at 3.21 and 4 at 3.32 Å)", "Zn2": "3 Ga (2 at 2.66 and 1 at 2.91 Å), 1 Zn at 2.72 Å and 6 La at 3.11 to 3.47 Å", "Ga": "4 Zn (1 at 2.61, 2 at 2.66 and 1 at 2.91 Å) and 6 La at 3.16 to 3.36 Å"}, "lowest_mixture_of_other_formulas": [{"formula": "LaZn2", "space_group": "Imma", "share_of_atoms": 0.375, "formation_energy_eV_per_atom": -0.4, "structure_is_from": "the Materials Project"}, {"formula": "LaZnGa", "space_group": "P6_3mc", "share_of_atoms": 0.375, "formation_energy_eV_per_atom": -0.627, "structure_is_by_analogy": true}, {"formula": "LaGa", "space_group": "Cmcm", "share_of_atoms": 0.25, "formation_energy_eV_per_atom": -0.69, "structure_is_from": "the Materials Project"}], "energy_above_that_mixture_meV_per_atom": 26}, "structure": {"cell": {"a": 4.591, "b": 10.87, "c": 15.211}, "sites": [["La", "4c", 0, 0.1091, 0.25], ["La", "8f", 0, 0.3966, 0.1035], ["Zn", "4c", 0, 0.8154, 0.25], ["Zn", "8f", 0, 0.1153, 0.0347], ["Ga", "8f", 0, 0.3036, 0.6009]], "relaxed_in": "r²SCAN", "before_relaxation": {"source": "a calculated one from the Alexandria database", "space_group": "Cmcm", "cell": {"a": 4.612, "b": 10.915, "c": 15.247}, "sites": [["La", "4c", 0, 0.1113, 0.25], ["La", "8f", 0, 0.3974, 0.104], ["Zn", "4c", 0, 0.8197, 0.25], ["Zn", "8f", 0, 0.1146, 0.0353], ["Ga", "8f", 0, 0.3027, 0.6009]]}}, "notes_on_the_results": {"notes": ["No lower state came from starting with parallel or opposed spins."]}, "run_times": {"relaxation_and_ground_state": ["The learned potential PET-MAD, first guess at the structure, which DFT may not use (16 atoms): 8 s on 4 vCPUs (AMD EPYC).", "r²SCAN single point, 2 runs (16 atoms): 23 s (96 k-points, light settings) and 86 s (30 k-points, spin-polarised) on 4 vCPUs (AMD EPYC).", "r²SCAN single point, 9 runs: from 13 s to 52 s (both of those: 16 atoms, 96 k-points, spin-polarised, light settings) on 16 vCPUs (AMD EPYC), summing to 4.3 min.", "r²SCAN relaxation (16 atoms, 120 k-points, 6 steps): 21 s on 16 vCPUs (AMD EPYC).", "r²SCAN single point with band energies (16 atoms, 120 k-points, bands at 150 k-points): 31 s on 16 vCPUs (AMD EPYC).", "Together these used 90 vCPU-minutes."]}}